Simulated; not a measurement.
{"formula": "Li2GeF6", "space_group": "P4_2/mnm", "property": "point defect", "of": {"defect": "F vacancy", "site": ["F", "4f", 0.2805, 0.2805, 0]}, "method": {"name": "HSE06 supercell at one k-point, with the atoms held where r²SCAN left them after a search in PBEsol, and corrected for its size", "program": "VASP 6.6.1, with our DFT code for the band gap and the permittivities, and pydefect 0.10.1 for the correction", "known_error": "Seven anion vacancies' levels were 0.5 eV from measured ones on average."}, "notes": ["The remaining notes are on the crystal's structure and ground state.", "The gap of a halide in r²SCAN is typically 25 to 35% too narrow, by our tests."], "caution": "Some of these results are doubtful; see the notes after them.", "structure": {"cell": {"a": 4.558, "c": 8.756}, "sites": [["Li", "4e", 0, 0, 0.3384], ["Ge", "2a", 0, 0, 0], ["F", "4f", 0.2805, 0.2805, 0], ["F", "8j", 0.3096, 0.3096, 0.3493]], "relaxed_in": "r²SCAN", "starting_structure": "a calculated one from the Materials Project"}, "values": {"host_band_gap_eV": 8.81, "stable_charges": [1, 0, -1], "transition_levels": [{"charges": "+1/0", "above_valence_band_eV": 5.73, "below_conduction_band_eV": 3.08}, {"charges": "0/-1", "above_valence_band_eV": 6.0, "below_conduction_band_eV": 2.81}]}, "ground_state": {"method": "r²SCAN", "program": "our DFT code", "energy_above_hull_meV_per_atom": 0, "magnetic_order": "none"}, "notes_on_the_results": {"notes": ["Charges from +1 to −1 were calculated, in a supercell of 90 atoms whose images lie 9.9 Å apart. There, at one mean-value k-point, away from Γ, VASP relaxed seven defect structures with PBEsol, and then, with r²SCAN, the best at each charge that the defect held. A relaxation stops, often at its first step in the second functional, once it is predicted to gain under 4 meV more in the first or 8 meV in the second, and that gain is counted. One that runs out of steps may have up to 50 meV left. The size correction (after Kumagai and Oba) uses a static permittivity of 5.6 to 6.3 by axis. Of two sites it is on the one that is lowest at a charge of +1, by 0.05 eV in PBEsol. Its other charges were started only there, and on another site its levels may differ.", "VASP then ran HSE06 on three of the defect's structures and on the perfect cell, with the atoms held. Those are the states that were stable in r²SCAN or might become so, and the hybrid hasn't tested any other charge. The valence-band top is the perfect cell's highest level, moved by r²SCAN's step from its k-point to the true top, and the gap of 8.8 eV is HSE06's by our DFT code.", "As the Fermi level rises through the gap, the defect's charge goes from +1 to 0, then −1. (+1/0) lies 5.73 eV above the valence-band top and 3.08 eV below the conduction-band bottom. (0/−1) lies 6.00 eV above the valence-band top and 2.81 eV below the conduction-band bottom.", "Counting from the valence-band top, the study from r²SCAN's energies, in the same gap, has (+1/0) at 5.59 eV; (0/−1) at 6.04 eV.", "At a charge of +1, its nearest Ge (at first 1.81 Å away) moves about 0.3 Å outwards, and its 2 nearest Li (at first 2.00 Å away) move about 0.3 Å outwards. At a charge of 0, with one unpaired electron and 51% of the atoms' spin on one Ge, its nearest Ge (at first 1.81 Å away) moves about 0.05 Å inwards, and its 2 nearest Li (at first 2.00 Å away) move about 0.2 Å outwards. At a charge of −1, its nearest Ge (at first 1.81 Å away) moves about 0.35 Å inwards, and its 2 nearest Li (at first 2.00 Å away) move about 0.1 Å outwards.", "HSE06 often makes so wide a gap too narrow, by a few tenths of an eV or, in the widest, by over 2 eV, so levels may lie further from one edge or both than is given, and one just inside the true gap may be missed."]}, "run_times": {"this_property": ["Our DFT code, r²SCAN single point (18 atoms, 75 k-points): 6 s on 4 vCPUs (AMD EPYC).", "Our DFT code, HSE06 single point with band energies (18 atoms, 32 k-points, bands at 1 k-point): 19 s on 16 vCPUs (Intel Xeon).", "Our DFT code, r²SCAN single point with band energies (18 atoms, 128 k-points, bands at 4 k-points): 16 s on 4 vCPUs (Intel Xeon).", "Our DFT code, r²SCAN DFPT Γ-point phonons, permittivity and Born charges with their ground state (18 atoms, 75 k-points, further k-points of its own for the field's response): 36 s on 16 vCPUs (AMD EPYC).", "pydefect, finite-size charge corrections, 8 runs: 2 to 3 s each on 4 vCPUs (AMD EPYC), summing to 20 s.", "Its runs, timed or not, include those on the perfect crystal, and the semilocal search for the defect's structures."]}}